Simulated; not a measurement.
{"formula": "La6CoI10", "space_group": "P-1", "property": "electric field gradients and quadrupole couplings", "method": {"name": "r²SCAN+rVV10", "program": "dft", "known_error": "In our tests on 74 crystals, none a known magnet or with a U, 83 quadrupole couplings lay typically 10% from the measured ones, but small ones can be far off, and in four salts with nearly degenerate d orbitals Fe's Mössbauer splittings were mostly 1.6 to 3 times too large."}, "notes": ["The gradients are for atoms at rest. Vzz is the tensor's principal value of largest size. A coupling is the size of eQVzz/h, for the isotope's tabulated quadrupole moment Q (Stone, IAEA, INDC(NDS)-0833, 2021). A site's number counts its element's sites in the structure's order.", "Spin–orbit coupling is left out, which can move the gradients at and beside I. In our tests it moved some heavy elements' by next to nothing, and Bi's in Bi₂Se₃ by over half.", "The gradients are those of the magnetic state, whose order, uneven filling of the orbitals or slight distortion can give a site a gradient or an asymmetry that the structure's symmetry forbids. Where it makes a site's atoms differ, the largest is given. An NQR line leaves out the hyperfine field of that order, which would split it.", "The remaining notes are on the crystal's structure and ground state.", "The ground state leaves out spin–orbit coupling, which may narrow or close its gap.", "Without a U, the gap in r²SCAN+rVV10 of a compound with moments on an open d shell can be several times too narrow.", "r²SCAN+rVV10 can choose the wrong magnetic order, or give one to a crystal that really has none.", "r²SCAN puts the magnetic metals Cr, Fe and Co too low in energy beside many of their compounds, so this crystal's energy above the hull may be too high."], "caution": "Some of these results are doubtful; see the notes after them.", "structure": {"cell": {"a": 8.004, "b": 9.81, "c": 10.037, "alpha": 108.48, "beta": 106.33, "gamma": 97.1}, "sites": [["La", "2i", 0.0238, 0.9055, 0.7014], ["La", "2i", 0.1107, 0.7672, 0.0366], ["La", "2i", 0.3649, 0.1797, 0.1363], ["Co", "1a", 0, 0, 0], ["I", "2i", 0.0882, 0.812, 0.3684], ["I", "2i", 0.1996, 0.6315, 0.727], ["I", "2i", 0.2715, 0.4717, 0.0863], ["I", "2i", 0.3781, 0.2782, 0.4721], ["I", "2i", 0.449, 0.0929, 0.8139]], "relaxed_in": "r²SCAN+rVV10", "starting_structure": "a guess, made by putting other elements into another crystal's structure, and relaxing or resizing it with learned potentials"}, "values": {"sites": {"La1": {"Vzz_1e21_V_per_m2": -7.68, "asymmetry": 0.4, "isotope": "139La", "quadrupole_coupling_size_MHz": 38.3, "highest_NQR_line_MHz": 8.07}, "La2": {"Vzz_1e21_V_per_m2": 2.75, "asymmetry": 0.1, "isotope": "139La", "quadrupole_coupling_size_MHz": 13.7, "highest_NQR_line_MHz": 2.94}, "La3": {"Vzz_1e21_V_per_m2": -9.45, "asymmetry": 0.66, "isotope": "139La", "quadrupole_coupling_size_MHz": 47.1, "highest_NQR_line_MHz": 9.62}, "Co": {"Vzz_1e21_V_per_m2": 11.8, "asymmetry": 0.12, "isotope": "59Co", "quadrupole_coupling_size_MHz": 119, "highest_NQR_line_MHz": 25.6}, "I1": {"Vzz_1e21_V_per_m2": 13.2, "asymmetry": 0.96, "Vzz_axis": "towards a neighbouring La", "isotope": "127I", "quadrupole_coupling_size_MHz": 220, "highest_NQR_line_MHz": 58.6}, "I2": {"Vzz_1e21_V_per_m2": -4.84, "asymmetry": 0.74, "Vzz_axis": "at 46° to its shortest bond (to La)", "isotope": "127I", "quadrupole_coupling_size_MHz": 80.5, "highest_NQR_line_MHz": 22.3}, "I3": {"Vzz_1e21_V_per_m2": 13.0, "asymmetry": 0.97, "isotope": "127I", "quadrupole_coupling_size_MHz": 216, "highest_NQR_line_MHz": 57.5}, "I4": {"Vzz_1e21_V_per_m2": -5.94, "asymmetry": 0.49, "Vzz_axis": "at 90° to its shortest bond (to La)", "isotope": "127I", "quadrupole_coupling_size_MHz": 98.8, "highest_NQR_line_MHz": 28.4}, "I5": {"Vzz_1e21_V_per_m2": 7.16, "asymmetry": 0.3, "Vzz_axis": "towards a neighbouring La", "isotope": "127I", "quadrupole_coupling_size_MHz": 119, "highest_NQR_line_MHz": 35.1}}}, "ground_state": {"method": "r²SCAN+rVV10", "program": "dft", "energy_above_hull_meV_per_atom": 15, "magnetic_order": "antiferromagnetic"}, "notes_on_the_results": {"notes": ["By Löwdin's projections, I1's p orbital along the axis of Vzz holds 1.70 electrons, and the two across it 1.81 each on average; I3's p orbital along the axis of Vzz holds 1.69 electrons, and the two across it 1.82 each on average; I5's p orbital along the axis of Vzz holds 1.70 electrons, and the two across it 1.77 each on average. These counts move charge from anions to cations, so they compare only between sites with like neighbours, and to about 0.03 electron. In our tests an imbalance of under 0.2 electron followed the gradient poorly.", "Where the asymmetry is near 1, Vzz's sign and axis say little."]}, "run_times": {"this_property": ["r²SCAN+rVV10 single point with electric field gradients (34 atoms, 48 k-points, spin-polarised): 16 min on 16 vCPUs (Intel Xeon).", "r²SCAN+rVV10 single point (34 atoms, 48 k-points, spin-polarised): 19 min on 16 vCPUs (Intel Xeon).", "Together these used 9.3 vCPU-hours."]}}